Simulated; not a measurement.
{"formula": "YCuZnP2", "space_group": "P3m1", "property": "Pockels effect", "method": {"name": "r²SCAN perturbation theory for χ⁽²⁾, the Raman tensors, the Born charges and the vibrations at Γ, in a clamped cell at 0 K and at low optical frequency", "program": "The DFT code, with our own scripts for combining those by Veithen, Gonze and Ghosez's formula", "known_error": "The error of these figures isn't known, since our tests against measurement counted no such run."}, "notes": ["Copper's filled 3d levels lie too high in r²SCAN, which often makes the gap far too narrow, so the electrons' response may be several times too large."], "caution": "Some of these results are doubtful; see the notes after them.", "values": {"largest_r_pm_per_V": null, "largest_n3r_pm_per_V": null, "largest_n3r_over_the_permittivity_along_the_field_pm_per_V": null}, "structure": {"cell": {"a": 3.954, "c": 6.54}, "sites": [["Y", "1a", 0, 0, 0], ["Cu", "1b", "1/3", "2/3", 0.3443], ["Zn", "1c", "2/3", "1/3", 0.6078], ["P", "1b", "1/3", "2/3", 0.7277], ["P", "1c", "2/3", "1/3", 0.2415]], "relaxed_in": "r²SCAN", "starting_structure": "a calculated one from the Materials Project"}, "ground_state": {"method": "r²SCAN", "program": "dft", "energy_above_hull_meV_per_atom": 0, "magnetic_order": "none"}, "notes_on_the_results": {"notes": ["This run failed a check, so its figures are only in these notes, as calculated, and aren't given as values. In r²SCAN the gap is only 0.18 eV, under our limit of 0.3 eV, below which a response of third order may be far off.", "The electrons' response keeps r²SCAN's own gap, which is about 0.2 eV on its k-mesh, though a mesh can miss the band edges. The cell is clamped, as above its acoustic resonances, so the part that a piezoelectric strain adds is left out.", "r in pm/V, with its electrons' and its ions' parts in brackets, and x along a and z along c: r₂₂ = +2.30 (+2.21, +0.09), r₃₃ = +2.16 (+0.73, +1.43), r₅₁ = −1.00 (−1.53, +0.53), r₁₃ = 0.00 (−1.66, +1.66), and symmetry gives the rest.", "The largest coefficient for any polarisation of the light and direction of the field is 2.69 pm/V, for light polarised at θ = 68° from z and φ = 30° from x, and a field at θ = 83° from z and φ = −150° from x. The clamped permittivity along that field is 23.9.", "Of that coefficient, taken as positive, the electrons give +2.80 pm/V and the ions −0.11. The ions' largest parts come from the vibrations at 264 cm⁻¹ (−0.55 pm/V, with its kinetic energy 77% on P and 11% on Zn), 86 cm⁻¹ (+0.19 pm/V, with 46% on Zn, 37% on Cu and 16% on P) and 235 cm⁻¹ (+0.19 pm/V, with 71% on P and 27% on Y).", "The electrons' refractive index n at low frequency is 3.894 for light polarised across c and 4.057 along it. A field E changes the refractive index n by −n³rE/2.", "The product n³r reaches 162 pm/V, for about the same light and field as r.", "The ratio of n³r to the clamped permittivity along the field reaches 6.77 pm/V, for about the same light and field as r.", "The remaining notes are on the crystal's structure and ground state.", "In r²SCAN, a gap as narrow as this crystal's is often half the real one, or less."]}, "run_times": {"this_property": ["r²SCAN DFPT Raman tensors and χ⁽²⁾ with their ground state (5 atoms, 144 k-points, 3,179-point k-mesh for the density and further k-points of its own for the field's response): 4.0 min on 16 vCPUs (AMD EPYC).", "r²SCAN DFPT Γ-point phonons, permittivity and Born charges with their ground state (5 atoms, 288 k-points, 1,944-point k-mesh for the density and further k-points of its own for the field's response): 45 s on 16 vCPUs (AMD EPYC).", "Together these used 77 vCPU-minutes."]}}